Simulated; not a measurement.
{"formula": "Sr2TmReO6", "space_group": "Fm-3m", "property": "surface energy and work function", "of": {"face": "(3 1 1)", "terminations": ["SrO (out of SrO2), with O at 0.11 Å beneath it as cut", "O (out of SrO2), with Re at 0.59 Å beneath it as cut"]}, "method": {"name": "r²SCAN on a slab", "program": "our DFT code", "known_error": "In our r²SCAN tests on four faces of Fe and Ni, work functions were 0.25 to 1.0 eV too low, and Fe's mean surface energy matched measurement; other magnets' are untested."}, "notes": ["The slab was started in the crystal's magnetic order, and no other was tried at the face.", "The surface stress is rough: in our test on one face of a metal, it went from 0.8 to 1.9 N/m with the mesh and the thickness.", "The moments are sizes, for each element's outermost atoms, however deep those lie. Each is within a sphere whose radius is about 0.4 of its atom's shortest bond, so a change in that bond at the face changes the value by that alone.", "The cut shares one plane's atoms unevenly between the two sides, and a face that ends in a whole plane can have very different values.", "The cut breaks 25.1 Sr–O (2.90 Å), 5.4 Tm–O (2.15 Å) and 3.6 Re–O (1.95 Å) bonds per nm², for the two new faces together.", "The slab's two sides differ, so its energy and stress are their means, and any pair of numbers is in the order of the terminations.", "The slab is bare and stoichiometric. A learned potential (PET-OMat) chose its cut and starting positions, from which r²SCAN relaxed it, with its middle held. A reconstruction may have been missed, and no other thickness was tried.", "The values leave out spin–orbit coupling.", "The remaining notes are on the crystal's structure and ground state.", "Tm is calculated as trivalent, with its 4f electrons held in the core, so their moment and levels are left out. Its PAW file is pslibrary's, regenerated with an added f projector that was set by agreement with VASP.", "Without a U, r²SCAN can turn an insulating oxide or halide with moments into a metal.", "r²SCAN can give a metal moments that are too large, or that the real one lacks, and can choose the wrong order."], "caution": "Some of these results are doubtful; see the notes after them.", "structure": {"cell": {"a": 8.2}, "sites": [["Sr", "8c", 0.25, 0.25, 0.25], ["Tm", "4a", 0, 0, 0], ["Re", "4b", 0.5, 0.5, 0.5], ["O", "24e", 0.2624, 0, 0]], "relaxed_in": "r²SCAN", "starting_structure": "a calculated one from the Materials Project", "slab": {"atoms": 50, "thickness_A": 12.4, "surface_cell": {"a": 5.8, "b": 10.04, "gamma": 106.8}}}, "values": {"mean_surface_energy_J_per_m2": 1.29, "work_function_eV": [2.51, 3.36], "mean_tensile_surface_stress_averaged_over_directions_N_per_m": 0.9, "outer_atoms_move_out_from_slab_middle_A": [{"O": -0.32, "Sr": -0.31}, {"O": -0.04}], "moment_within_spheres_of_topmost_atoms_μB": [{"Re": 0.67}, {"Re": 0.03}], "their_moment_within_spheres_in_the_crystal_μB": [{"Re": 0.92}, {"Re": 0.92}]}, "ground_state": {"method": "r²SCAN", "program": "our DFT code", "energy_above_hull_meV_per_atom": 35, "magnetic_order_without_4f_moments": "ferromagnetic", "kind_of_order_is_decided_in_this_method": false}, "notes_on_the_results": {"notes": ["Relaxed in a learned potential, the crystal itself gains a little by distorting, which may have lowered this surface energy by up to 0.12 J/m².", "The remaining notes are on the crystal's structure and ground state.", "The magnetic order is undecided, since the lowest states are too close to rank with confidence.", "The Re ions lie on a symmetry axis and, by a rough count from the net moment, may have their d level partly filled. Uniform strains that split it led to no clearly lower state, but no run started from a Jahn–Teller distortion that alternates from ion to ion. So r²SCAN could have missed a gap that needs such a distortion, or an order of the orbitals or charges.", "The ground state leaves out spin–orbit coupling, which is strong on Re, and can change or remove the moments, and with them the order and any gap."]}, "run_times": {"this_property": ["The learned potential PET-OMat, first guess at the structure, which DFT may not use (10 atoms): 8 s on 4 vCPUs (AMD EPYC).", "The learned potential PET-OMat, screening and relaxations of candidate slabs, 4 runs (at most 96 atoms): from 93 s (1 face) to 4.8 min (7 faces) on 16 vCPUs, summing to 9.6 min.", "Our DFT code, r²SCAN relaxation in a fixed cell, 3 runs (spin-polarised, cell with vacuum): from 2.6 min (40 atoms, 35 k-points, 7 steps) to 15 min (60 atoms, 21 k-points, 10 steps) on 16 vCPUs, summing to 22 min.", "Our DFT code, r²SCAN single point, 6 runs (spin-polarised): from 54 s (10 atoms, 1,620 k-points) to 17 min (60 atoms, 50 k-points, cell with vacuum) on 16 vCPUs, summing to 36 min.", "Together these used 18 vCPU-hours.", "These runs were for 3 cuts of its faces together."]}}